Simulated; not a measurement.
{"series": "The ions of Ir(hfac)L (L neutral), in the gas", "what_changes": "the ligand L", "about": "These values are gathered from the members' own records, and the series may have further members that aren't given here. A pair of members is compared in the methods that have both. The methods disagree on it if two put it in opposite orders, each by more than any stated margin, and it's otherwise too close to tell if one is within that margin. Signs are counted likewise. A percentage is null where the mean size is within the margin. Agreement between methods doesn't show that they're right.", "quantities": [{"quantity": "the vertical ionisation energy, in eV", "methods_and_checks": ["Single points in PySCF, in a triple-zeta basis with diffuse functions (quadruple zeta for CCSD(T)), on ωB97X-D3(BJ) structures, with a shared spin–orbit shift and, unless the value is vertical, zero-point energy. A member may never have been made. The check that follows covers only the members that are marked as within it. On 24 measured vertical ionisation energies of transition metals' compounds (d⁰ and d¹⁰ halides and oxides, metallocenes and two carbonyls), ωB97M-V is off by a mean of 0.22 eV (2.3%), which passes the limit of 5% that was set beforehand, as do its trends."], "members": [{"member": "Ir(hfac)(cod) (L = cod, 1,5-cyclooctadiene)", "ωB97M-V": 7.55, "PBE0-D3(BJ)": 7.5, "r²SCAN-D4": 7.47, "B2GP-PLYP-D3(BJ)": 7.82}, {"member": "Ir(hfac)(C2H4) (L = C2H4, ethylene)", "ωB97M-V": 7.77, "PBE0-D3(BJ)": 7.77, "r²SCAN-D4": 7.77, "B2GP-PLYP-D3(BJ)": 7.99}, {"member": "Ir(hfac)(CO) (L = CO, carbonyl)", "ωB97M-V": 8.39, "PBE0-D3(BJ)": 8.44, "r²SCAN-D4": 8.47, "B2GP-PLYP-D3(BJ)": 8.67}], "agreement": {"margin": 0.05, "all methods": {"on_each_member's_sign": {"agree": 3, "disagree": 0}, "on_each_pair's_order": {"agree": 3, "disagree": 0}}, "PBE0-D3(BJ) against ωB97M-V": {"on_each_member's_sign": {"agree": 3, "disagree": 0}, "on_each_pair's_order": {"agree": 3, "disagree": 0}, "mean_difference": 0.0, "mean_absolute_difference_as_percent_of_the_mean_size": 0.4, "mean_absolute_difference_in_changes_between_members_as_percent_of_their_mean_size": 11.9}, "r²SCAN-D4 against ωB97M-V": {"on_each_member's_sign": {"agree": 3, "disagree": 0}, "on_each_pair's_order": {"agree": 3, "disagree": 0}, "mean_difference": 0.0, "mean_absolute_difference_as_percent_of_the_mean_size": 0.7, "mean_absolute_difference_in_changes_between_members_as_percent_of_their_mean_size": 19.0}, "B2GP-PLYP-D3(BJ) against ωB97M-V": {"on_each_member's_sign": {"agree": 3, "disagree": 0}, "on_each_pair's_order": {"agree": 3, "disagree": 0}, "mean_difference": 0.257, "mean_absolute_difference_as_percent_of_the_mean_size": 3.2, "mean_absolute_difference_in_changes_between_members_as_percent_of_their_mean_size": 7.1}}}, {"quantity": "the adiabatic ionisation energy, in eV", "methods_and_checks": ["Single points in PySCF, in a triple-zeta basis with diffuse functions (quadruple zeta for CCSD(T)), on ωB97X-D3(BJ) structures, with a shared spin–orbit shift and, unless the value is vertical, zero-point energy. A member may never have been made. Each ion has the lowest form that any start reached. Other isomers weren't searched for, and may lie lower. The check that follows covers only the members that are marked as within it. On 23 measured adiabatic ionisation energies of transition metals' compounds (small oxides, carbonyls, Cp compounds and three monofluorides), ωB97M-V is off by a mean of 0.22 eV (2.9%), which passes the limit of 5% that was set beforehand, as do its trends."], "members": [{"member": "Ir(hfac)(cod) (L = cod, 1,5-cyclooctadiene)", "ωB97M-V": 7.37, "PBE0-D3(BJ)": 7.36, "r²SCAN-D4": 7.37, "B2GP-PLYP-D3(BJ)": 7.69}, {"member": "Ir(hfac)(C2H4) (L = C2H4, ethylene)", "ωB97M-V": 7.66, "PBE0-D3(BJ)": 7.68, "r²SCAN-D4": 7.7, "B2GP-PLYP-D3(BJ)": 7.89}, {"member": "Ir(hfac)(CO) (L = CO, carbonyl)", "ωB97M-V": 8.21, "PBE0-D3(BJ)": 8.31, "r²SCAN-D4": 8.4, "B2GP-PLYP-D3(BJ)": 8.54}], "agreement": {"margin": 0.05, "all methods": {"on_each_member's_sign": {"agree": 3, "disagree": 0}, "on_each_pair's_order": {"agree": 3, "disagree": 0}}, "PBE0-D3(BJ) against ωB97M-V": {"on_each_member's_sign": {"agree": 3, "disagree": 0}, "on_each_pair's_order": {"agree": 3, "disagree": 0}, "mean_difference": 0.0367, "mean_absolute_difference_as_percent_of_the_mean_size": 0.6, "mean_absolute_difference_in_changes_between_members_as_percent_of_their_mean_size": 13.1}, "r²SCAN-D4 against ωB97M-V": {"on_each_member's_sign": {"agree": 3, "disagree": 0}, "on_each_pair's_order": {"agree": 3, "disagree": 0}, "mean_difference": 0.0767, "mean_absolute_difference_as_percent_of_the_mean_size": 1.0, "mean_absolute_difference_in_changes_between_members_as_percent_of_their_mean_size": 22.6}, "B2GP-PLYP-D3(BJ) against ωB97M-V": {"on_each_member's_sign": {"agree": 3, "disagree": 0}, "on_each_pair's_order": {"agree": 3, "disagree": 0}, "mean_difference": 0.293, "mean_absolute_difference_as_percent_of_the_mean_size": 3.8, "mean_absolute_difference_in_changes_between_members_as_percent_of_their_mean_size": 11.9}}}, {"quantity": "the adiabatic electron affinity, in eV", "methods_and_checks": ["Single points in PySCF, in a triple-zeta basis with diffuse functions (quadruple zeta for CCSD(T)), on ωB97X-D3(BJ) structures, with a shared spin–orbit shift and, unless the value is vertical, zero-point energy. A member may never have been made. Each ion has the lowest form that any start reached. Other isomers weren't searched for, and may lie lower. The check that follows covers only the members that are marked as within it. On 36 measured adiabatic electron affinities of transition metals' compounds (mostly oxides and carbonyls, with only two halides), ωB97M-V is off by a mean of 0.20 eV (9.8%), which passes the limit of 12% that was set beforehand, as do its trends."], "members": [{"member": "Ir(hfac)(cod) (L = cod, 1,5-cyclooctadiene)", "ωB97M-V": 1.74, "PBE0-D3(BJ)": 1.79, "r²SCAN-D4": 1.87, "B2GP-PLYP-D3(BJ)": 1.65}, {"member": "Ir(hfac)(C2H4) (L = C2H4, ethylene)", "ωB97M-V": 1.93, "PBE0-D3(BJ)": 2.04, "r²SCAN-D4": 2.19, "B2GP-PLYP-D3(BJ)": 2.12}, {"member": "Ir(hfac)(CO) (L = CO, carbonyl)", "ωB97M-V": 2.44, "PBE0-D3(BJ)": 2.45, "r²SCAN-D4": 2.56, "B2GP-PLYP-D3(BJ)": 2.63}], "agreement": {"margin": 0.05, "all methods": {"on_each_member's_sign": {"agree": 3, "disagree": 0}, "on_each_pair's_order": {"agree": 3, "disagree": 0}}, "PBE0-D3(BJ) against ωB97M-V": {"on_each_member's_sign": {"agree": 3, "disagree": 0}, "on_each_pair's_order": {"agree": 3, "disagree": 0}, "mean_difference": 0.0567, "mean_absolute_difference_as_percent_of_the_mean_size": 2.8, "mean_absolute_difference_in_changes_between_members_as_percent_of_their_mean_size": 14.3}, "r²SCAN-D4 against ωB97M-V": {"on_each_member's_sign": {"agree": 3, "disagree": 0}, "on_each_pair's_order": {"agree": 3, "disagree": 0}, "mean_difference": 0.17, "mean_absolute_difference_as_percent_of_the_mean_size": 8.3, "mean_absolute_difference_in_changes_between_members_as_percent_of_their_mean_size": 20.0}, "B2GP-PLYP-D3(BJ) against ωB97M-V": {"on_each_member's_sign": {"agree": 3, "disagree": 0}, "on_each_pair's_order": {"agree": 3, "disagree": 0}, "mean_difference": 0.0967, "mean_absolute_difference_as_percent_of_the_mean_size": 7.7, "mean_absolute_difference_in_changes_between_members_as_percent_of_their_mean_size": 40.0}}}, {"quantity": "the peak of the total cross section for ionisation by electrons, in Å²", "methods_and_checks": ["The binary-encounter-Bethe (BEB) model, on PySCF's Hartree–Fock orbitals with its threshold moved to DFT's ionisation energy, or on G₀W₀'s levels from ωB97X-D3(BJ). Both have core potentials beyond Ne. On 1 measured peak cross section of a transition metal's compound, BEB on Hartree–Fock's levels is off by 0.30 Å² (2.0%), but that is too few to judge."], "members": [{"member": "Ir(hfac)(cod) (L = cod, 1,5-cyclooctadiene)", "BEB on Hartree–Fock's levels": 39.0, "BEB on G₀W₀'s levels": 46.6}, {"member": "Ir(hfac)(C2H4) (L = C2H4, ethylene)", "BEB on Hartree–Fock's levels": 26.0, "BEB on G₀W₀'s levels": 31.2}, {"member": "Ir(hfac)(CO) (L = CO, carbonyl)", "BEB on Hartree–Fock's levels": 22.9, "BEB on G₀W₀'s levels": 27.7}], "agreement": {"BEB on G₀W₀'s levels against BEB on Hartree–Fock's levels": {"on_each_member's_sign": {"agree": 3, "disagree": 0}, "on_each_pair's_order": {"agree": 3, "disagree": 0}, "mean_difference": 5.87, "mean_absolute_difference_as_percent_of_the_mean_size": 20.0, "mean_absolute_difference_in_changes_between_members_as_percent_of_their_mean_size": 17.4}}}, {"quantity": "the mean static electronic polarisability, in Å³", "methods_and_checks": ["ωB97M-V without its VV10 term, in PySCF, with all electrons in x2c-TZVPPall and diffuse functions. The polarisability is the electronic part alone, from the dipole in small static fields. The check that follows covers only the members that are marked as within it. On 16 measured polarisabilities (of hydrides, halides, three metallocenes and OsO4), ωB97M-V is off by a mean of 0.31 Å³ (3.6%), which passes the limit of 6% that was set beforehand, as do its trends."], "members": [{"member": "Ir(hfac)(cod) (L = cod, 1,5-cyclooctadiene)", "ωB97M-V": 29.5}, {"member": "Ir(hfac)(C2H4) (L = C2H4, ethylene)", "ωB97M-V": 20.8}, {"member": "Ir(hfac)(CO) (L = CO, carbonyl)", "ωB97M-V": 19.4}]}]}